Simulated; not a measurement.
{"formula": "CoSe2", "space_group": "P-3m1", "property": "electric field gradients and quadrupole couplings", "method": {"name": "r²SCAN+rVV10", "program": "dft", "known_error": "In our tests on 74 crystals, 83 quadrupole couplings of various elements lay typically 10% from the measured ones, and within 25% four times in five, though small ones can be far off."}, "notes": ["The gradients are for atoms at rest. Vzz is the tensor's principal value of largest size. A coupling is the size of eQVzz/h, for the isotope's tabulated quadrupole moment Q (Stone, IAEA, INDC(NDS)-0833, 2021)."], "caution": "Some of these results are doubtful; see the notes after them.", "values": {"sites": {"Co": {"Vzz_1e21_V_per_m2": 1.59, "asymmetry": 0.0, "Vzz_axis": "along c", "isotope": "59Co", "quadrupole_coupling_size_MHz": 16.2, "highest_NQR_line_MHz": 3.46}, "Se": {"Vzz_1e21_V_per_m2": -0.27, "asymmetry": 0.0}}}, "structure": {"cell": {"a": 3.449, "c": 5.168}, "sites": [["Co", "1a", 0, 0, 0], ["Se", "2d", "1/3", "2/3", 0.2429]], "relaxed_in": "r²SCAN+rVV10", "starting_structure": "a calculated one from the Alexandria database"}, "ground_state": {"method": "r²SCAN+rVV10", "program": "dft", "energy_above_hull_meV_per_atom": 55, "magnetic_order": "none"}, "notes_on_the_results": {"notes": ["By Löwdin's projections, Co's d orbitals hold 7.84 electrons, and dxy + dx²−y² − (dxz + dyz)/2 − dz² is +0.04, with z along the axis of Vzz. These counts move charge from anions to cations, so they compare only between sites with like neighbours, and to about 0.03 electron. A positive imbalance makes Vzz more positive, but uneven p orbitals, which aren't counted, often outweigh it.", "At Se, a coarser mesh of k-points may change the gradient by up to a quarter, or by 0.04 × 10²¹ V/m² where it is small.", "The remaining notes are on the crystal's structure and ground state.", "The crystal lies 55 meV per atom above another structure of this formula, one from the Materials Project in space group Pnnm."]}, "run_times": {"this_property": ["r²SCAN+rVV10 single point with electric field gradients, 2 runs (3 atoms): 9 s (9,216 k-points) and 15 s (22,528 k-points) on 16 vCPUs (Intel Xeon).", "r²SCAN+rVV10 single point (3 atoms, 4,500 k-points): 25 s on 4 vCPUs (Intel Xeon).", "Together these used 8.1 vCPU-minutes."]}}